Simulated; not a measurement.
{"formula": "Mg3Pd2Pt2", "space_group": "C2/m", "property": "plasma frequency and Fermi velocity", "method": {"name": "r²SCAN", "program": "The DFT code and BoltzTraP2 26.3.1", "known_error": "In our tests on 28 metals, its plasma frequencies missed the measured ones by 13% in the median and were mostly too high, most of all in the magnets Fe and FeSn, at 1.7 and 2.6 times the measured."}, "notes": ["BoltzTraP2 interpolated the bands from 1398 irreducible k-points. The sums over the Fermi surface are at 300 K, without spin–orbit coupling. The plasma frequency is Drude's, unscreened. All electrons are taken to have one mean free path λ, which isn't calculated. Correlations that make electrons heavier are left out."], "structure": {"cell": {"a": 7.65, "b": 4.396, "c": 6.953, "beta": 111.19}, "sites": [["Mg", "2a", 0, 0, 0], ["Mg", "4i", 0.4264, 0, 0.2809], ["Pd", "4i", 0.2854, 0, 0.8556], ["Pt", "4i", 0.1361, 0, 0.4093]], "relaxed_in": "r²SCAN", "starting_structure": "a calculated one from the Alexandria database"}, "values": {"plasma_frequency_eV": 5.55, "rms_fermi_velocity_1e5_m_per_s": 7.11, "resistivity_times_mean_free_path_1e-16_ohm_m2": 12.0, "lowest_plasma_frequency_eV": 5.47, "highest_plasma_frequency_eV": 5.66, "resistivity_times_mean_free_path_along_best_axis_1e-16_ohm_m2": 11.3, "resistivity_times_mean_free_path_along_worst_axis_1e-16_ohm_m2": 12.4}, "ground_state": {"method": "r²SCAN", "program": "dft", "energy_above_hull_meV_per_atom": 112, "magnetic_order": "none"}, "notes_on_the_results": {"notes": ["The plasma frequency is 5.66 eV at 2° from the normal to the ab plane, 5.52 at 2° from a and 5.47 along b, with a root mean square of 5.55. On their own k-mesh, these sums have 0.36 states per eV and atom at the Fermi level.", "The resistivity times λ is 11.3 × 10⁻¹⁶ Ω m² at 3° from the normal to the ab plane, 12.2 at 3° from a and 12.4 along b, with a harmonic mean of 12.0.", "The remaining notes are on the crystal's structure and ground state.", "The crystal's structure is within 0.1 Å of space group R-3m."]}, "run_times": {"this_property": ["r²SCAN single point with band energies, 5 runs (7 atoms, 405 k-points): from 11 s (bands at 1,398 k-points) to 24 s (bands at 554 k-points) on 16 vCPUs, summing to 78 s.", "BoltzTraP2, band interpolation and Boltzmann transport, 3 runs (7 atoms, 4 bands): from 12 s (205 irreducible k-points) to 19 s (1,398 irreducible k-points) on 4 vCPUs (AMD EPYC), summing to 46 s.", "Together these used 24 vCPU-minutes."]}}